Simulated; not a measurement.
{"formula": "SrGeSe2", "space_group": "Pmc2_1", "property": "Raman spectrum", "method": {"name": "harmonic modes at Γ, from force constants by displacements in r²SCAN+rVV10, and Born charges and Raman tensors by perturbation theory in r²SCAN, with Placzek's formula for a powder's areas at 532 nm and 300 K, off resonance", "program": "The DFT code, with our own scripts for the modes, their symmetries and their areas", "known_error": "In our tests on 40 insulators, half of 110 measured Raman lines were met within 1.4%, and nine in ten within 7%; the line of largest area was the one that is measured strongest in 8 of 10 crystals (whose spectra we took from memory), and no efficiency was set against a measured one."}, "notes": ["Strongest means of largest area. Widths aren't calculated, and a narrow line may stand taller.", "Only a few kinds of bond are examined in naming a mode's motion, so it may also stretch others.", "Polar modes are given at their transverse frequencies, with only the Raman area that is scattered within about 15 cm⁻¹ of those. Their longitudinal and oblique waves scatter at other frequencies, and are left out of the lines, the total and the shares.", "Stability away from Γ wasn't calculated."], "caution": "Some of these results are doubtful; see the notes after them.", "structure": {"cell": {"a": 4.204, "b": 4.282, "c": 11.469}, "sites": [["Sr", "2a", 0, 0.2165, 0], ["Ge", "2b", 0.5, 0.3665, 0.2294], ["Se", "2a", 0, 0.2639, 0.718], ["Se", "2b", 0.5, 0.2851, 0.4377]], "relaxed_in": "r²SCAN+rVV10", "starting_structure": "a calculated one from the Open Quantum Materials Database"}, "values": {"lines_allowed_by_symmetry": 21, "strongest_line_cm-1": 102, "strongest_line_percent_of_area": 78, "strongest_line_efficiency_1e-9_per_cm_per_sr": 64000, "total_efficiency_1e-9_per_cm_per_sr": 82000, "lines": [{"frequency_cm-1": 49, "symmetry": "A1", "area_percent_of_strongest": null, "kinetic_energy_and_motion": "Se 50%, Ge 25%, Sr 25%"}, {"frequency_cm-1": 49, "symmetry": "A2", "area_percent_of_strongest": null, "kinetic_energy_and_motion": "Se 59%, Sr 31%"}, {"frequency_cm-1": 61, "symmetry": "A1", "area_percent_of_strongest": "<1", "kinetic_energy_and_motion": "Se 46%, Sr 31%, Ge 23%"}, {"frequency_cm-1": 65, "symmetry": "A2", "area_percent_of_strongest": 1, "kinetic_energy_and_motion": "Se 41%, Ge 33%, Sr 26%"}, {"frequency_cm-1": 75, "symmetry": "B1", "area_percent_of_strongest": "<1", "kinetic_energy_and_motion": "Se 57%, Sr 29%"}, {"frequency_cm-1": 78, "symmetry": "B2", "area_percent_of_strongest": "<1", "kinetic_energy_and_motion": "Se 48%, Ge 28%, Sr 24%"}, {"frequency_cm-1": 92, "symmetry": "B2", "area_percent_of_strongest": "<1", "kinetic_energy_and_motion": "Se 58%, Ge 40%"}, {"frequency_cm-1": 102, "symmetry": "A2", "area_percent_of_strongest": 100, "kinetic_energy_and_motion": "Ge 56%, Se 44%; stretches Ge–Se"}, {"frequency_cm-1": 106, "symmetry": "B1", "area_percent_of_strongest": "<1", "kinetic_energy_and_motion": "Ge 63%, Se 36%; stretches Ge–Se"}, {"frequency_cm-1": 108, "symmetry": "A1", "area_percent_of_strongest": 3, "kinetic_energy_and_motion": "Sr 55%, Se 31%"}, {"frequency_cm-1": 120, "symmetry": "B2", "area_percent_of_strongest": "<1", "kinetic_energy_and_motion": "Sr 70%, Se 29%"}, {"frequency_cm-1": 134, "symmetry": "A1", "area_percent_of_strongest": 3, "kinetic_energy_and_motion": "Se 71%, Sr 22%"}, {"frequency_cm-1": 138, "symmetry": "B2", "area_percent_of_strongest": "<1", "kinetic_energy_and_motion": "Se 56%, Sr 35%"}, {"frequency_cm-1": 163, "symmetry": "B2", "area_percent_of_strongest": "<1", "kinetic_energy_and_motion": "Se 63%, Sr 32%"}, {"frequency_cm-1": 164, "symmetry": "B1", "area_percent_of_strongest": 1, "kinetic_energy_and_motion": "Se 57%, Sr 43%"}, {"frequency_cm-1": 164, "symmetry": "A2", "area_percent_of_strongest": "<1", "kinetic_energy_and_motion": "Se 55%, Sr 43%"}, {"frequency_cm-1": 166, "symmetry": "A1", "area_percent_of_strongest": 3, "kinetic_energy_and_motion": "Se 54%, Sr 29%, Ge 17%"}, {"frequency_cm-1": 173, "symmetry": "A1", "area_percent_of_strongest": 9, "kinetic_energy_and_motion": "Se 56%, Ge 35%; stretches Ge–Se"}, {"frequency_cm-1": 175, "symmetry": "B2", "area_percent_of_strongest": 3, "kinetic_energy_and_motion": "Se 49%, Ge 43%; stretches Ge–Se"}, {"frequency_cm-1": 249, "symmetry": "A1", "area_percent_of_strongest": 3, "kinetic_energy_and_motion": "Ge 57%, Se 42%; stretches Ge–Se"}, {"frequency_cm-1": 263, "symmetry": "B2", "area_percent_of_strongest": "<1", "kinetic_energy_and_motion": "Ge 51%, Se 47%; stretches Ge–Se"}], "optical_modes_by_where_symmetry_allows_them": {"Raman": "4A2", "Raman and infrared": "7A1 + 3B1 + 7B2"}, "mean_electronic_permittivity": 9.65}, "ground_state": {"method": "r²SCAN+rVV10", "program": "dft", "energy_above_hull_meV_per_atom": 42, "magnetic_order": "none"}, "notes_on_the_results": {"notes": ["Its lines under 50 cm⁻¹ aren't counted among the strongest, in the shares or in the efficiencies. They lie close to the laser's own line, and their areas go nearly as the inverse square of an unsure frequency. As calculated, and in percent of the strongest line above 50 cm⁻¹, those areas are under 1 at 49 and 10 at 49 cm⁻¹.", "In the vibration at 102 cm⁻¹, with the largest move of an atom taken as 0.1 Å, the first-order changes of length include −0.15 to +0.15 Å for Ge–Se (2.41 to 2.63 Å long, and changing most at 2.63).", "For the three strongest lines above 50 cm⁻¹, the sites with at least 15% of the kinetic energy are: Ge (56%) and Se1 (41%) in the A2 line at 102 cm⁻¹; Se1 (48%) and Ge (35%) in the A1 line at 173 cm⁻¹; Sr (55%) and Se2 (28%) in the A1 line at 108 cm⁻¹. An element's sites are numbered in the structure's order.", "With a least direct gap of only 0.97 eV in r²SCAN+rVV10, the Raman strengths are rough, and in our test a gap of 1.2 eV gave ZnO the wrong strongest line. They grow fast as a gap narrows, so any error in the gap shows in them, and a laser of 2.33 eV that is near the real gap, or above it, gives other strengths, by resonance.", "The remaining notes are on the crystal's structure and ground state.", "At its size, the gap in r²SCAN+rVV10 is typically 20 to 40% too narrow, by our tests, and can be under half the real one."]}, "run_times": {"this_property": ["r²SCAN+rVV10 finite-difference Γ-point phonons with their ground state (8 atoms, 100 k-points): 82 s on 4 vCPUs (AMD EPYC 9R45).", "r²SCAN DFPT permittivity and Born charges with their ground state (8 atoms, 100 k-points, 864-point k-mesh for the density and further k-points of its own for the field's response): 2.6 min on 4 vCPUs (Intel Xeon 6975P-C).", "r²SCAN DFPT Raman tensors and χ⁽²⁾ with their ground state (8 atoms, 72 k-points, 616-point k-mesh for the density and further k-points of its own for the field's response): 43 min on 16 vCPUs (Intel Xeon).", "Together these used 12 vCPU-hours."]}}